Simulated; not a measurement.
{"formula": "LuRuO4", "space_group": "P2_1/c", "property": "relaxed structure and formation energy", "method": {"name": "r²SCAN", "program": "dft", "known_error": "On oxides and halides in our tests, it missed measured formation enthalpies by 0.07 eV per atom and volumes by 1% on average. Its competing phases and elements may have used one too. Put on one zero, their energies agreed within 0.13 meV per atom in nine of ten, but about one magnetic run in fifty ended in another state."}, "notes": ["A learned potential took the relaxation's first steps, and DFT finished it. No distortion of lower symmetry was looked for, except any that an order of spins or orbitals brings, so the crystal may be unstable against one.", "The hull is built from a list of measured and predicted phases of these elements, in the same method. Most of those were relaxed by a learned potential and then loosely by DFT, which in a few left the potential's cell as it was.", "In our tests the cohesive energies of 22 transition metals missed by 0.4 eV per atom on average, and a compound carries its elements' errors in proportion.", "A label such as O1 counts that element's sites, in the structure's order.", "The formation energy is relative to hcp Lu (ferromagnetic in r²SCAN, unlike the real metal; the moments lower it by about 25 meV per atom), hcp Ru and O₂ molecules.", "Our list of phases has no other structure of this formula, so none was compared.", "Its gap is called direct or indirect in the zone of the magnetic cell, which is twice as large as the crystal's primitive cell and folds its bands.", "The calculation leaves out spin–orbit coupling, which is strong on Ru, and can change or remove the moments, and with them the order and any gap.", "r²SCAN can choose the wrong magnetic order, or give one to a crystal that really has none."], "caution": "Some of these results are doubtful; see the notes after them.", "structure": {"cell": {"a": 7.408, "b": 5.214, "c": 7.298, "beta": 98.72}, "sites": [["Lu", "4e", 0.1527, 0.2176, 0.3892], ["Ru", "4e", 0.337, 0.729, 0.1959], ["O", "4e", 0.1078, 0.5205, 0.176], ["O", "4e", 0.1874, 0.0128, 0.1174], ["O", "4e", 0.3296, 0.6255, 0.9416], ["O", "4e", 0.4341, 0.1025, 0.8055]], "relaxed_in": "r²SCAN", "before_relaxation": {"source": "a guess, made by putting other elements into another crystal's structure, and relaxing or resizing it with learned potentials", "space_group": "P2_1/c", "cell": {"a": 7.465, "b": 5.188, "c": 7.281, "beta": 99.12}, "sites": [["Lu", "4e", 0.1549, 0.2174, 0.3874], ["Ru", "4e", 0.3393, 0.7268, 0.2005], ["O", "4e", 0.1061, 0.5309, 0.179], ["O", "4e", 0.1966, 0.0212, 0.1185], ["O", "4e", 0.3305, 0.6302, 0.9449], ["O", "4e", 0.4385, 0.0945, 0.7999]]}}, "values": {"formation_energy_eV_per_atom": -2.276, "energy_above_hull_meV_per_atom": 0, "cohesive_energy_eV_per_atom": 5.94, "band_gap_eV": 0.79, "gap_is_direct": true, "least_direct_gap_eV": 0.79, "density_g_per_cm3": 8.11, "volume_Å3_per_atom": 11.61, "magnetic_order": "antiferromagnetic", "kind_of_order_is_decided_in_this_method": true, "net_moment_μB_per_formula_unit": 0.0, "dimensions_of_bonding": 3, "is_polar": false, "nearest_neighbours_Å": {"Ru–O": 1.88, "Lu–O": 2.16}, "neighbours": {"Lu": "7 O at 2.16 to 2.50 Å [1 more O at 2.95 Å]", "Ru": "6 O at 1.88 to 2.00 Å [RuO₆ octahedron, angles 79 to 98°]", "O1": "1 Ru at 2.00 Å and 3 Lu (1 at 2.17, 1 at 2.21 and 1 at 2.50 Å)", "O2": "1 Ru at 1.88 Å and 2 Lu at 2.16 and 2.30 Å", "O3": "2 Ru at 1.93 and 1.96 Å (141° apart) and 1 Lu at 2.22 Å", "O4": "2 Ru at 1.91 and 1.99 Å (132° apart) and 1 Lu at 2.45 Å"}, "shortest_distances_of_other_pairs_Å": {"Lu–Ru": 3.31, "Ru–Ru": 3.56, "Lu–Lu": 3.66}, "lowest_mixture_of_other_formulas": [{"formula": "LuRu3O9", "space_group": "P2_1/m", "share_of_atoms": 0.5, "formation_energy_eV_per_atom": -1.609, "structure_is_by_analogy": true}, {"formula": "Lu5Ru2O12", "space_group": "C2/m", "share_of_atoms": 0.487, "formation_energy_eV_per_atom": -2.954, "structure_is_by_analogy": true}, {"formula": "O2", "space_group": "C2/m", "share_of_atoms": 0.013, "formation_energy_eV_per_atom": -0.028, "structure_is_from": "the Materials Project"}], "energy_above_that_mixture_meV_per_atom": -33}, "notes_on_the_results": {"notes": ["In a separate calculation of its elastic constants at 0 K, a strain lowered the structure's energy, so it came out mechanically unstable. These values are for it undistorted.", "The relaxed crystal is itself among the listed phases, one built by analogy with a form of PrBiO₄.", "Without a U, the gap in r²SCAN of a compound with moments on an open d shell can be several times too narrow."]}, "run_times": {"relaxation_and_ground_state": ["The learned potential PET-MAD, first guess at the structure, which DFT may not use (24 atoms): 28 s on 4 vCPUs (Intel Xeon).", "r²SCAN single point, 2 runs (24 atoms): 16 s (72 k-points, light settings) and 22 s (36 k-points, spin-polarised) on 4 vCPUs (AMD EPYC).", "r²SCAN single point, 17 runs (spin-polarised): from 10 s (24 atoms, 64 k-points, light settings) to 41 s (24 atoms, 72 k-points, light settings) on 16 vCPUs, summing to 5.8 min.", "r²SCAN relaxation, 2 runs (spin-polarised): 46 s (24 atoms, 144 k-points, 8 steps) and 46 s (48 atoms, 36 k-points, 7 steps) on 16 vCPUs (AMD EPYC).", "r²SCAN single point with band energies, 3 runs (48 atoms, 80 k-points, spin-polarised): from 48 s (bands at 17 k-points) to 2.2 min (bands at 102 k-points) on 16 vCPUs (AMD EPYC), summing to 4.2 min.", "Together these used 3.1 vCPU-hours."]}}